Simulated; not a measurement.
{"formula": "SrCu2Se2", "space_group": "Pnma", "property": "effective masses", "method": {"name": "r²SCAN without spin–orbit coupling or phonons, as the bare bands' conductivity masses, averaged over each edge's carriers at 300 K", "program": "The DFT code and BoltzTraP2 26.3.1"}, "notes": ["A carrier's mass is the harmonic mean over directions.", "The distance to the next band is the least at one k-point, among the states within 0.1 eV of the edge.", "The remaining notes are on the crystal's structure and ground state.", "r²SCAN puts Cu's and Ag's filled d levels too high, so such a compound's gap is typically 0.6 to 1.1 eV too narrow, and can close."], "caution": "Some of these results are doubtful; see the notes after them.", "structure": {"cell": {"a": 9.628, "b": 4.058, "c": 10.447}, "sites": [["Sr", "4c", 0.2481, 0.25, 0.187], ["Cu", "4c", 0.4329, 0.25, 0.4565], ["Cu", "4c", 0.4468, 0.25, 0.909], ["Se", "4c", 0.0206, 0.25, 0.8187], ["Se", "4c", 0.1754, 0.25, 0.472]], "relaxed_in": "r²SCAN", "starting_structure": "a calculated one from the Open Quantum Materials Database"}, "values": {"electron_mass_mₑ": 0.2, "electron_masses_by_direction_mₑ": {"along b": 0.15, "along c": 0.2, "along a": 0.29}, "electron_density_of_states_mass_mₑ": 0.19, "effective_density_of_conduction_states_at_300_K_per_cm3": 2.1e+18, "conduction_bottom_at": "Γ", "distance_to_the_next_conduction_band_eV": 0.58, "hole_mass_mₑ": 0.66, "hole_masses_by_direction_mₑ": {"along b": 0.27, "along a": 2.4, "along c": 2.4}, "hole_density_of_states_mass_mₑ": 1.1, "effective_density_of_valence_states_at_300_K_per_cm3": 2.8e+19, "valence_top_at": "Γ", "distance_to_the_next_valence_band_eV": 0.1}, "ground_state": {"method": "r²SCAN", "program": "dft", "energy_above_hull_meV_per_atom": 35, "magnetic_order": "none"}, "notes_on_the_results": {"notes": ["The gap of these bands, 0.84 eV, is well under HSE06's with spin–orbit coupling, 1.50, so a light band's mass is probably too light.", "The remaining notes are on the crystal's structure and ground state.", "Learned potentials relaxed some other structures of this formula and put them higher, and DFT didn't calculate them, so one may still be lower."], "on_the_method": {"known_error": "These bands' gap is far from HSE06's, which our tests don't cover, and a light band's mass can then be off by a factor of two or more."}}, "run_times": {"this_property": ["r²SCAN single point with band energies, 6 runs (20 atoms, 72 k-points): from 17 s (bands at 32 k-points) to 48 s (bands at 320 k-points) on 16 vCPUs (AMD EPYC), summing to 3.7 min.", "BoltzTraP2, band interpolation and Boltzmann transport (20 atoms, 8 bands, 508 irreducible k-points): 16 s on 4 vCPUs (Intel Xeon).", "Together these used 60 vCPU-minutes."]}}